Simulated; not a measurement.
{"formula": "Mg3RhCu", "space_group": "Cmcm", "property": "Bader charges", "method": {"name": "r²SCAN, with Bader's analysis of the density", "program": "our DFT code", "known_error": "In our tests on over 100 crystals, our DFT code's and VASP's mean charges of an element differed by 0.01 e in the median, and by about 0.3 e at most, in perchlorates, where our DFT code's match a calculation with all the electrons."}, "notes": ["Sites are numbered by element in the order of the structure's list, and are given only where an element's atoms differ by 0.05 e or more.", "A Bader charge is not an oxidation state: in a salt it's usually smaller, and in an alloy it also counts how the atoms share the space.", "Our own script averages the atoms' charges, and gives any maximum of the density on a bond between two like atoms of a non-metal or metalloid to those atoms.", "Electrons between the atoms, as in an electride, count as an atom's unless the density has a maximum there."], "values": {"mean_charges_e": {"Mg": 1.47, "Rh": -2.88, "Cu": -1.52}, "charges_of_unlike_sites_e": {"Mg1": 1.46, "Mg2": 1.57, "Mg3": 1.38}, "mean_basin_volumes_Å3": {"Mg": 6.8, "Rh": 35.8, "Cu": 25.0}}, "structure": {"cell": {"a": 4.453, "b": 16.349, "c": 4.455}, "sites": [["Mg", "4c", 0, 0.0652, 0.25], ["Mg", "4c", 0, 0.2494, 0.25], ["Mg", "4c", 0, 0.4319, 0.25], ["Rh", "4c", 0, 0.8441, 0.25], ["Cu", "4c", 0, 0.6595, 0.25]], "relaxed_in": "r²SCAN", "starting_structure": "a calculated one from the Alexandria database"}, "ground_state": {"method": "r²SCAN", "program": "our DFT code", "energy_above_hull_meV_per_atom": 46, "magnetic_order": "none"}, "run_times": {"this_property": ["Our DFT code, r²SCAN single point with Bader charges (10 atoms, 540 k-points): 32 s on 4 vCPUs (AMD EPYC)."]}}